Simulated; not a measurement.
{"formula": "Sr2AuO3", "space_group": "Immm", "property": "phonon spectrum", "method": {"name": "harmonic phonons by finite displacements in r²SCAN", "program": "Our DFT code for the forces and phonopy 4.13 for the interpolation, with our own scripts for the force constants and sums", "known_error": "In our tests of r²SCAN, 11 of 136 crystals with a measured structure had an imaginary mode, and in 7 crystals whose lowest mode was at 20i to 73i cm⁻¹, VASP's lay within 9 cm⁻¹ of it."}, "notes": ["The force constants are from frozen waves at 5 distinct wavevectors, on a superlattice that is at least 6 Å across.", "The electrons are smeared by 0.15 eV, which weakens any anomaly that comes from the Fermi surface.", "The zone's boundary is listed only where a wave doubles the cell.", "In a metal an imaginary mode can depend on the functional: in our test on a compound without moments, one of about 70i cm⁻¹ in r²SCAN was a real 75 in PBEsol.", "The k-points can move a metal's low modes far: in our tests a denser mesh raised one by half in one metal, and made a large imaginary one real in another.", "The dispersion's lines are in the reciprocal axes of the conventional cell, and run from Γ up to the wave that doubles the primitive cell. A point with * is interpolated, which is least sure for the lowest branches, and can make a real mode imaginary. On a superlattice under 10 Å across, a low mode with * can be off by half or more, as one was in our test of HfVGe.", "A negative frequency is an imaginary one.", "Wavevectors q are in the reciprocal axes of the conventional cell.", "The values leave out spin–orbit coupling."], "caution": "Some of these results are doubtful; see the notes after them.", "structure": {"cell": {"a": 3.494, "b": 4.316, "c": 12.733}, "sites": [["Sr", "4i", 0, 0, 0.3532], ["Au", "2a", 0, 0, 0], ["O", "2d", 0.5, 0, 0.5], ["O", "4i", 0, 0, 0.163]], "relaxed_in": "r²SCAN", "starting_structure": "a calculated one from the Alexandria database"}, "values": {"has_imaginary_modes": true, "most_imaginary_frequency_cm-1": -437, "most_imaginary_at": "q = (1/2, 1/2, 0)", "highest_frequency_cm-1": 589, "optical_frequencies_at_gamma_cm-1": [86, 95, 97, 107, 129, 166, 188, 203, 209, 232, 301, 373, 510, 520, 538], "frequencies_at_zone_boundary_cm-1": {"q = (1/2, 1/2, 0)": [-437, 60, 78, 88, 103, 105, 147, 155, 160, 164, 186, 250, 254, 291, 300, 321, 475, 520], "q = (0, 1/2, 1/2)": [-411, 52, 56, 88, 99, 106, 112, 138, 151, 171, 192, 210, 210, 251, 307, 376, 491, 539], "q = (0, 0, 1)": [44, 69, 72, 78, 92, 106, 110, 119, 158, 165, 170, 202, 258, 301, 375, 451, 520, 589], "q = (1/2, 0, 1/2)": [66, 72, 76, 79, 101, 133, 146, 187, 193, 204, 260, 270, 292, 344, 349, 468, 521, 528]}, "dispersion_cm-1": {"(ζ, 0, 0)": {"ζ = 0": [0, 0, 0, 86, 95, 97, 107, 129, 166, 188, 203, 209, 232, 301, 373, 510, 520, 538], "ζ = 1/4*": [37, 41, 70, 88, 91, 131, 135, 171, 193, 208, 215, 243, 245, 324, 358, 510, 514, 520], "ζ = 1/2*": [70, 70, 75, 82, 96, 135, 147, 187, 192, 204, 260, 271, 292, 345, 345, 473, 521, 525], "ζ = 3/4*": [67, 70, 72, 96, 103, 126, 137, 168, 170, 178, 207, 255, 261, 322, 362, 452, 521, 564], "ζ = 1": [44, 69, 72, 78, 92, 106, 110, 119, 158, 165, 170, 202, 258, 301, 375, 451, 520, 589]}, "(0, ζ, 0)": {"ζ = 0": [0, 0, 0, 86, 95, 97, 107, 129, 166, 188, 203, 209, 232, 301, 373, 510, 520, 538], "ζ = 1/4*": [-144, 23, 57, 78, 95, 98, 105, 136, 169, 196, 197, 201, 269, 277, 301, 373, 517, 524], "ζ = 1/2*": [-411, 52, 57, 80, 98, 107, 125, 139, 146, 175, 184, 210, 212, 252, 309, 376, 488, 541], "ζ = 3/4*": [-130, 44, 69, 82, 89, 102, 121, 125, 164, 180, 186, 208, 259, 277, 308, 371, 468, 573], "ζ = 1": [44, 69, 72, 78, 92, 106, 110, 119, 158, 165, 170, 202, 258, 301, 375, 451, 520, 589]}, "(0, 0, ζ)": {"ζ = 0": [0, 0, 0, 86, 95, 97, 107, 129, 166, 188, 203, 209, 232, 301, 373, 510, 520, 538], "ζ = 1/4*": [13, 20, 38, 86, 92, 100, 106, 124, 165, 191, 194, 206, 239, 301, 372, 496, 520, 551], "ζ = 1/2*": [26, 39, 75, 86, 88, 99, 103, 116, 163, 178, 196, 197, 248, 301, 372, 476, 520, 570], "ζ = 3/4*": [38, 56, 80, 84, 92, 105, 105, 111, 161, 164, 183, 201, 255, 301, 374, 458, 520, 584], "ζ = 1": [44, 69, 72, 78, 92, 106, 110, 119, 158, 165, 170, 202, 258, 301, 375, 451, 520, 589]}}, "density_of_states": {"bin_width_cm-1": 40, "percent_of_modes": [1, 12, 16, 10, 15, 7, 8, 6, 5, 3, 0, 3, 4, 4, 1], "percent_imaginary": 3.8}, "mean_frequency_cm-1": null, "zero_point_energy_meV_per_atom": null, "vibrational_entropy_J_per_K_mol_atoms": null, "isochoric_heat_capacity_J_per_K_mol_atoms": null}, "ground_state": {"method": "r²SCAN", "program": "our DFT code", "energy_above_hull_meV_per_atom": 81, "magnetic_order": "none"}, "notes_on_the_results": {"notes": ["The imaginary modes weren't calculated again with more k-points, although too few can make one where the bands are steep.", "There are imaginary modes at 2 of the 5 wavevectors that were calculated. The lowest calculated mode is 437i cm⁻¹ at q = (1/2, 1/2, 0). It has 100% of its kinetic energy on O, and moves the atoms mostly along b. O moves furthest. So the crystal, as calculated, would distort at 0 K.", "The sums over the modes don't count as values, since they need every mode to be real. With every imaginary mode, which is 3.8% of all, taken as a real one of the same size, the sums over the zone give a mean frequency of 222 cm⁻¹, a zero-point energy of 41.3 meV per atom, and at 298 K an entropy of 30.1 and a heat capacity of 22.1 J/(K·mol of atoms).", "It's calculated as a metal, without LO–TO splitting, so if the real crystal has a gap, the top of each band of modes may be too low."]}, "run_times": {"this_property": ["Our DFT code, r²SCAN single point (6 atoms, 960 k-points): 15 s on 4 vCPUs (Intel Xeon).", "Our DFT code, r²SCAN single point, 32 runs: from 13 s (6 atoms, 960 k-points) to 32 s (12 atoms, 480 k-points) on 16 vCPUs, summing to 13 min.", "phonopy, phonon spectrum and thermal properties from given force constants (6 atoms): 2 s on 4 vCPUs (Intel Xeon).", "phonopy, phonon density of states from given force constants (6 atoms): 2 s on 4 vCPUs (Intel Xeon).", "phonopy, phonon dispersion from given force constants (6 atoms): 2 s on 4 vCPUs (Intel Xeon).", "Together these used 3.5 vCPU-hours."]}}